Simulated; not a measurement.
{"material": "amorphous Al₀.₅Si₀.₅N₁.₁₇ on 4H-SiC", "family": "amorphous insulators on GaN and silicon carbide", "design": {"channel": "4H-SiC", "host": "Al", "guest": "Si", "share": 0.5, "nitrogen": 1}, "what": "one periodic stack of amorphous Al₀.₅Si₀.₅N₁.₁₇ and 4H-SiC(0001), with two interfaces", "formula": "Al30C120H24N78Si150", "method": "Quenched from the melt with the learned potential PET-MAD, and partly relaxed in r²SCAN with the channel's inner planes held. The barriers use this stack's line-up, HSE06 edges for the channel, and dielectric-dependent PBE0 edges for the vibrating glass. The channel is two mirrored halves, whose backs are capped with hydrogen and face each other across a gap.", "check_against_measurements": {"summary": "Barriers for holes were compared with 18 photoemission values from three groups, mostly of simple oxides on GaN. A change of insulator within one group's values was 0.63 eV off, against 1.03 eV for predicting no change, but among the metal oxides alone it was hardly better than predicting no change. Barriers for electrons failed the same check (1.6 eV off, no better than no change), and oxynitrides, the interface's own dipole and the other properties are unchecked.", "properties": {"barrier for holes": {"bar": "missed, with an error in a change of 0.63 eV, where 0.5 was allowed and predicting no change gives 1.03", "least_change_taken_as_resolved": "0.65 eV"}}, "failed": {"barrier for electrons": "an error in a change of 1.63 eV, against a bar of 0.50 and 1.60 for predicting no change"}}, "known_limit": "Against 12 measured cases on GaN and SiC, ten of this method's conduction edges were within about 0.8 eV, as often high as low. MgO's was about 3 eV too low, and that of an oxide of Al and Ti 1.5 eV too high. So a change in the barrier for electrons between insulators was no better than predicting none.", "caveats": ["By our own rule, a cell is partly crystallised if its cations' strongest Bragg peak is over half a perfect crystal's. Glassy ones have 0.15 to 0.4 of it, and some lie between.", "The hybrid's gaps of these glasses can miss those of real films by about 2 eV either way. Silica's is 9.9 eV against a measured 8.9 (Afanas'ev and Stesmans, 2000), and MgO's barriers on GaN are 2.3 eV for holes and 0.1 for electrons, against a measured 1.2 and 2.8 (Supardan and colleagues, 2019)."], "quench_ps": 13.8, "partly_crystallised": false, "strongest_bragg_peak_of_the_cations": 0.254, "barriers_ev": {"electrons": 1.973, "holes": -0.847}, "r2scan_gap_at_one_k_point_ev": 0.459, "largest_force_left_ev_angstrom": 0.121, "structure_from_learned_potential": {"lattice_angstrom": [[9.228, 5.328, 0.0], [-9.228, 5.328, 0.0], [0.0, 0.0, 45.093]], "sites_fractional": [["Si", 0.9988, 0.5057, 0.608], ["Si", 0.1669, 0.8386, 0.6086], ["Si", 0.0014, 0.008, 0.6062], ["Si", 0.1616, 0.3413, 0.6067], ["Si", 0.3271, 0.6666, 0.6082], ["Si", 0.3285, 0.1704, 0.6074], ["Si", 0.4986, 0.5025, 0.6118], ["Si", 0.6677, 0.8382, 0.6063], ["Si", 0.4975, 0.0063, 0.6069], ["Si", 0.6682, 0.3379, 0.6073], ["Si", 0.8336, 0.6705, 0.6071], ["Si", 0.8278, 0.1705, 0.6053], ["C", 0.1645, 0.6702, 0.5937], ["C", 0.3319, 0.0043, 0.5934], ["C", 0.1649, 0.1742, 0.593], ["C", 0.3347, 0.5037, 0.5946], ["C", 0.4978, 0.8364, 0.595], ["C", 0.4997, 0.3384, 0.5956], ["C", 0.6639, 0.6676, 0.5951], ["C", 0.833, 0.0041, 0.5927], ["C", 0.6624, 0.1703, 0.5924], ["C", 0.833, 0.5052, 0.5938], ["C", 0.9987, 0.8377, 0.594], ["C", 0.9954, 0.3384, 0.5931], ["Si", 0.1662, 0.6671, 0.552], ["Si", 0.3332, 0.0006, 0.5518], ["Si", 0.1664, 0.168, 0.5514], ["Si", 0.3343, 0.5005, 0.5524], ["Si", 0.4991, 0.8336, 0.5521], ["Si", 0.4998, 0.3347, 0.5526], ["Si", 0.6655, 0.6659, 0.5522], ["Si", 0.8335, 0.0005, 0.5511], ["Si", 0.6655, 0.1673, 0.5511], ["Si", 0.8337, 0.501, 0.5517], ["Si", 0.9998, 0.8338, 0.5518], ["Si", 0.9995, 0.3346, 0.5515], ["C", 0.1667, 0.5, 0.538], ["C", 0.3333, 0.8333, 0.538], ["C", 0.1667, 1.0, 0.538], ["C", 0.3333, 0.3333, 0.538], ["C", 0.5, 0.6667, 0.538], ["C", 0.5, 0.1667, 0.538], ["C", 0.6667, 0.5, 0.538], ["C", 0.8333, 0.8333, 0.538], ["C", 0.6667, 1.0, 0.538], ["C", 0.8333, 0.3333, 0.538], ["C", 0.0, 0.6667, 0.538], ["C", 0.0, 0.1667, 0.538], ["Si", 0.1667, 0.5, 0.4961], ["Si", 0.3333, 0.8333, 0.4961], ["Si", 0.1667, 1.0, 0.4961], ["Si", 0.3333, 0.3333, 0.4961], ["Si", 0.5, 0.6667, 0.4961], ["Si", 0.5, 0.1667, 0.4961], ["Si", 0.6667, 0.5, 0.4961], ["Si", 0.8333, 0.8333, 0.4961], ["Si", 0.6667, 1.0, 0.4961], ["Si", 0.8333, 0.3333, 0.4961], ["Si", 0.0, 0.6667, 0.4961], ["Si", 0.0, 0.1667, 0.4961], ["C", 0.1667, 0.6667, 0.4821], ["C", 0.3333, 0.0, 0.4821], ["C", 0.1667, 0.1667, 0.4821], ["C", 0.3333, 0.5, 0.4821], ["C", 0.5, 0.8333, 0.4821], ["C", 0.5, 0.3333, 0.4821], ["C", 0.6667, 0.6667, 0.4821], ["C", 0.8333, 0.0, 0.4821], ["C", 0.6667, 0.1667, 0.4821], ["C", 0.8333, 0.5, 0.4821], ["C", 0.0, 0.8333, 0.4821], ["C", 0.0, 0.3333, 0.4821], ["Si", 0.1667, 0.6667, 0.4402], ["Si", 0.3333, 0.0, 0.4402], ["Si", 0.1667, 0.1667, 0.4402], ["Si", 0.3333, 0.5, 0.4402], ["Si", 0.5, 0.8333, 0.4402], ["Si", 0.5, 0.3333, 0.4402], ["Si", 0.6667, 0.6667, 0.4402], ["Si", 0.8333, 0.0, 0.4402], ["Si", 0.6667, 0.1667, 0.4402], ["Si", 0.8333, 0.5, 0.4402], ["Si", 0.0, 0.8333, 0.4402], ["Si", 0.0, 0.3333, 0.4402], ["C", 1.0, 0.5, 0.4264], ["C", 0.1667, 0.8333, 0.4264], ["C", 0.0, 0.0, 0.4264], ["C", 0.1667, 0.3333, 0.4264], ["C", 0.3333, 0.6667, 0.4264], ["C", 0.3333, 0.1667, 0.4264], ["C", 0.5, 0.5, 0.4264], ["C", 0.6667, 0.8333, 0.4264], ["C", 0.5, 1.0, 0.4264], ["C", 0.6667, 0.3333, 0.4264], ["C", 0.8333, 0.6667, 0.4264], ["C", 0.8333, 0.1667, 0.4264], ["Si", 1.0, 0.5, 0.3844], ["Si", 0.1667, 0.8333, 0.3844], ["Si", 0.0, 0.0, 0.3844], ["Si", 0.1667, 0.3333, 0.3844], ["Si", 0.3333, 0.6667, 0.3844], ["Si", 0.3333, 0.1667, 0.3844], ["Si", 0.5, 0.5, 0.3844], ["Si", 0.6667, 0.8333, 0.3844], ["Si", 0.5, 1.0, 0.3844], ["Si", 0.6667, 0.3333, 0.3844], ["Si", 0.8333, 0.6667, 0.3844], ["Si", 0.8333, 0.1667, 0.3844], ["C", 0.1667, 0.6667, 0.3704], ["C", 0.3333, 0.0, 0.3704], ["C", 0.1667, 0.1667, 0.3704], ["C", 0.3333, 0.5, 0.3704], ["C", 0.5, 0.8333, 0.3704], ["C", 0.5, 0.3333, 0.3704], ["C", 0.6667, 0.6667, 0.3704], ["C", 0.8333, 0.0, 0.3704], ["C", 0.6667, 0.1667, 0.3704], ["C", 0.8333, 0.5, 0.3704], ["C", 0.0, 0.8333, 0.3704], ["C", 0.0, 0.3333, 0.3704], ["H", 0.1667, 0.6667, 0.3467], ["H", 0.3333, 0.0, 0.3467], ["H", 0.1667, 0.1667, 0.3467], ["H", 0.3333, 0.5, 0.3467], ["H", 0.5, 0.8333, 0.3467], ["H", 0.5, 0.3333, 0.3467], ["H", 0.6667, 0.6667, 0.3467], ["H", 0.8333, 0.0, 0.3467], ["H", 0.6667, 0.1667, 0.3467], ["H", 0.8333, 0.5, 0.3467], ["H", 0.0, 0.8333, 0.3467], ["H", 0.0, 0.3333, 0.3467], ["Si", 0.9944, 0.5, 0.9982], ["Si", 0.1701, 0.8351, 0.9992], ["Si", 0.9965, 0.9961, 0.9997], ["Si", 0.1593, 0.331, 0.0003], ["Si", 0.3292, 0.6647, 0.9999], ["Si", 0.3322, 0.171, 0.9999], ["Si", 0.4945, 0.4982, 0.0], ["Si", 0.6653, 0.83, 1.0], ["Si", 0.5007, 0.9996, 0.0005], ["Si", 0.6652, 0.335, 0.9994], ["Si", 0.8324, 0.6651, 0.9971], ["Si", 0.83, 0.1633, 0.9998], ["C", 0.165, 0.6663, 0.0133], ["C", 0.3352, 0.0039, 0.0136], ["C", 0.1625, 0.1649, 0.0134], ["C", 0.3275, 0.498, 0.0139], ["C", 0.4984, 0.8309, 0.0134], ["C", 0.4971, 0.3342, 0.014], ["C", 0.6648, 0.6643, 0.0128], ["C", 0.831, 0.9965, 0.0139], ["C", 0.6656, 0.1658, 0.0137], ["C", 0.8311, 0.5014, 0.0134], ["C", 0.9998, 0.8319, 0.0125], ["C", 0.9951, 0.3318, 0.0134], ["Si", 0.1662, 0.6665, 0.0555], ["Si", 0.334, 0.0013, 0.0558], ["Si", 0.1659, 0.1662, 0.0558], ["Si", 0.3318, 0.4997, 0.056], ["Si", 0.4997, 0.8327, 0.0559], ["Si", 0.4996, 0.3336, 0.0558], ["Si", 0.6668, 0.6661, 0.0554], ["Si", 0.8329, 0.999, 0.056], ["Si", 0.6667, 0.1667, 0.0558], ["Si", 0.8332, 0.5008, 0.0553], ["Si", 0.9998, 0.8327, 0.0552], ["Si", 0.999, 0.3332, 0.0556], ["C", 0.1667, 0.5, 0.0697], ["C", 0.3333, 0.8333, 0.0697], ["C", 0.1667, 1.0, 0.0697], ["C", 0.3333, 0.3333, 0.0697], ["C", 0.5, 0.6667, 0.0697], ["C", 0.5, 0.1667, 0.0697], ["C", 0.6667, 0.5, 0.0697], ["C", 0.8333, 0.8333, 0.0697], ["C", 0.6667, 1.0, 0.0697], ["C", 0.8333, 0.3333, 0.0697], ["C", 0.0, 0.6667, 0.0697], ["C", 0.0, 0.1667, 0.0697], ["Si", 0.1667, 0.5, 0.1117], ["Si", 0.3333, 0.8333, 0.1117], ["Si", 0.1667, 1.0, 0.1117], ["Si", 0.3333, 0.3333, 0.1117], ["Si", 0.5, 0.6667, 0.1117], ["Si", 0.5, 0.1667, 0.1117], ["Si", 0.6667, 0.5, 0.1117], ["Si", 0.8333, 0.8333, 0.1117], ["Si", 0.6667, 1.0, 0.1117], ["Si", 0.8333, 0.3333, 0.1117], ["Si", 0.0, 0.6667, 0.1117], ["Si", 0.0, 0.1667, 0.1117], ["C", 0.1667, 0.6667, 0.1257], ["C", 0.3333, 0.0, 0.1257], ["C", 0.1667, 0.1667, 0.1257], ["C", 0.3333, 0.5, 0.1257], ["C", 0.5, 0.8333, 0.1257], ["C", 0.5, 0.3333, 0.1257], ["C", 0.6667, 0.6667, 0.1257], ["C", 0.8333, 0.0, 0.1257], ["C", 0.6667, 0.1667, 0.1257], ["C", 0.8333, 0.5, 0.1257], ["C", 0.0, 0.8333, 0.1257], ["C", 0.0, 0.3333, 0.1257], ["Si", 0.1667, 0.6667, 0.1675], ["Si", 0.3333, 0.0, 0.1675], ["Si", 0.1667, 0.1667, 0.1675], ["Si", 0.3333, 0.5, 0.1675], ["Si", 0.5, 0.8333, 0.1675], ["Si", 0.5, 0.3333, 0.1675], ["Si", 0.6667, 0.6667, 0.1675], ["Si", 0.8333, 0.0, 0.1675], ["Si", 0.6667, 0.1667, 0.1675], ["Si", 0.8333, 0.5, 0.1675], ["Si", 0.0, 0.8333, 0.1675], ["Si", 0.0, 0.3333, 0.1675], ["C", 1.0, 0.5, 0.1814], ["C", 0.1667, 0.8333, 0.1814], ["C", 0.0, 0.0, 0.1814], ["C", 0.1667, 0.3333, 0.1814], ["C", 0.3333, 0.6667, 0.1814], ["C", 0.3333, 0.1667, 0.1814], ["C", 0.5, 0.5, 0.1814], ["C", 0.6667, 0.8333, 0.1814], ["C", 0.5, 1.0, 0.1814], ["C", 0.6667, 0.3333, 0.1814], ["C", 0.8333, 0.6667, 0.1814], ["C", 0.8333, 0.1667, 0.1814], ["Si", 1.0, 0.5, 0.2233], ["Si", 0.1667, 0.8333, 0.2233], ["Si", 0.0, 0.0, 0.2233], ["Si", 0.1667, 0.3333, 0.2233], ["Si", 0.3333, 0.6667, 0.2233], ["Si", 0.3333, 0.1667, 0.2233], ["Si", 0.5, 0.5, 0.2233], ["Si", 0.6667, 0.8333, 0.2233], ["Si", 0.5, 1.0, 0.2233], ["Si", 0.6667, 0.3333, 0.2233], ["Si", 0.8333, 0.6667, 0.2233], ["Si", 0.8333, 0.1667, 0.2233], ["C", 0.1667, 0.6667, 0.2373], ["C", 0.3333, 0.0, 0.2373], ["C", 0.1667, 0.1667, 0.2373], ["C", 0.3333, 0.5, 0.2373], ["C", 0.5, 0.8333, 0.2373], ["C", 0.5, 0.3333, 0.2373], ["C", 0.6667, 0.6667, 0.2373], ["C", 0.8333, 0.0, 0.2373], ["C", 0.6667, 0.1667, 0.2373], ["C", 0.8333, 0.5, 0.2373], ["C", 0.0, 0.8333, 0.2373], ["C", 0.0, 0.3333, 0.2373], ["H", 0.1667, 0.6667, 0.2611], ["H", 0.3333, 0.0, 0.2611], ["H", 0.1667, 0.1667, 0.2611], ["H", 0.3333, 0.5, 0.2611], ["H", 0.5, 0.8333, 0.2611], ["H", 0.5, 0.3333, 0.2611], ["H", 0.6667, 0.6667, 0.2611], ["H", 0.8333, 0.0, 0.2611], ["H", 0.6667, 0.1667, 0.2611], ["H", 0.8333, 0.5, 0.2611], ["H", 0.0, 0.8333, 0.2611], ["H", 0.0, 0.3333, 0.2611], ["N", 0.3352, 0.6721, 0.9587], ["Si", 0.6826, 0.9329, 0.8299], ["Al", 0.8298, 0.6528, 0.7184], ["Al", 0.1937, 0.642, 0.7321], ["N", 0.7139, 0.6039, 0.7515], ["Al", 0.7202, 0.4709, 0.7763], ["Al", 0.2335, 0.4071, 0.7177], ["N", 0.1627, 0.7449, 0.8056], ["N", 0.4948, 0.8301, 0.8104], ["Si", 0.6662, 0.1726, 0.6595], ["Si", 0.0355, 0.7114, 0.7802], ["Al", 0.7494, 0.3662, 0.83], ["N", 0.6394, 0.4377, 0.8136], ["Al", 0.0099, 0.8438, 0.662], ["N", 0.1014, 0.1196, 0.8001], ["Si", 0.9865, 0.1581, 0.9448], ["Al", 0.3373, 0.8678, 0.8235], ["N", 0.2749, 0.6785, 0.852], ["N", 0.8272, 0.1351, 0.9615], ["N", 0.8727, 0.0674, 0.6929], ["N", 0.3571, 0.9844, 0.8563], ["N", 0.3067, 0.1663, 0.645], ["N", 0.0414, 0.6853, 0.8836], ["N", 0.1033, 0.2611, 0.8534], ["N", 0.4584, 0.0781, 0.8036], ["N", 0.5147, 0.6596, 0.909], ["Si", 0.8433, 0.8185, 0.9422], ["Si", 0.1586, 0.514, 0.6627], ["N", 0.9987, 0.8454, 0.7026], ["N", 0.4647, 0.4973, 0.962], ["Al", 0.7882, 0.8038, 0.7709], ["Si", 0.6245, 0.3236, 0.8911], ["N", 0.1559, 0.5125, 0.7003], ["N", 0.7164, 0.7411, 0.6983], ["N", 0.9996, 0.023, 0.6462], ["N", 0.5006, 0.8344, 0.7004], ["N", 0.6314, 0.8086, 0.8557], ["Al", 0.8186, 0.4773, 0.9429], ["Al", 0.891, 0.934, 0.7132], ["N", 0.6226, 0.2902, 0.7527], ["N", 0.8086, 0.4877, 0.6995], ["Si", 0.593, 0.1524, 0.7789], ["N", 0.0334, 0.9837, 0.8521], ["N", 0.993, 0.9939, 0.9591], ["Si", 0.3445, 0.9991, 0.8935], ["N", 0.6123, 0.4673, 0.8952], ["Al", 0.0254, 0.858, 0.8846], ["N", 0.6814, 0.8433, 0.646], ["N", 0.0014, 0.1837, 0.9089], ["N", 0.1841, 0.31, 0.7517], ["N", 0.5988, 0.7626, 0.7535], ["N", 0.5714, 0.9985, 0.7572], ["Al", 0.8035, 0.0697, 0.7705], ["N", 0.6963, 0.3377, 0.6454], ["N", 0.767, 0.2427, 0.7988], ["N", 0.2004, 0.8567, 0.9617], ["N", 0.5005, 0.0159, 0.6472], ["Al", 0.5207, 0.556, 0.7578], ["Si", 0.1048, 0.1306, 0.7625], ["N", 0.6609, 0.3332, 0.9623], ["N", 0.8032, 0.3795, 0.9044], ["N", 0.6726, 0.9913, 0.9086], ["N", 0.5252, 0.5256, 0.6524], ["Si", 0.4744, 0.4238, 0.8238], ["N", 0.4428, 0.5106, 0.853], ["N", 0.3307, 0.1832, 0.9597], ["Si", 0.5576, 0.7265, 0.716], ["Si", 0.4497, 0.1438, 0.8373], ["N", 0.1554, 0.3486, 0.645], ["Si", 0.2109, 0.6905, 0.8862], ["N", 0.1685, 0.8562, 0.6458], ["Si", 0.9542, 0.4966, 0.8846], ["Si", 0.4798, 0.8053, 0.7723], ["Si", 0.1592, 0.9077, 0.7252], ["Si", 0.4951, 0.6572, 0.9453], ["N", 0.6605, 0.8249, 0.9592], ["N", 0.9998, 0.5088, 0.6472], ["Al", 0.6718, 0.8244, 0.8941], ["Si", 0.6592, 0.3295, 0.7157], ["Si", 0.1806, 0.2098, 0.6585], ["N", 0.259, 0.2811, 0.6918], ["N", 0.4436, 0.5372, 0.7142], ["N", 0.7875, 0.938, 0.801], ["N", 0.3182, 0.6467, 0.7601], ["Al", 0.6893, 0.1265, 0.8813], ["N", 0.7991, 0.1455, 0.6429], ["N", 0.0725, 0.4114, 0.801], ["N", 0.937, 0.4391, 0.8478], ["N", 0.5039, 0.151, 0.9072], ["N", 0.9378, 0.7922, 0.7883], ["N", 0.8558, 0.8462, 0.9051], ["N", 0.3157, 0.6605, 0.6463], ["Al", 0.8423, 0.1906, 0.7139], ["N", 0.8927, 0.252, 0.7499], ["N", 0.9895, 0.5, 0.9608], ["Al", 0.508, 0.9954, 0.7177], ["Si", 0.6832, 0.6881, 0.6618], ["N", 0.1128, 0.7507, 0.7428], ["Al", 0.1718, 0.0, 0.9439], ["N", 0.8011, 0.0992, 0.8509], ["Al", 0.9495, 0.0789, 0.8743], ["N", 0.5101, 0.3196, 0.7006], ["N", 0.8322, 0.6689, 0.9583], ["Al", 0.3372, 0.1792, 0.7171], ["N", 0.1963, 0.0631, 0.7428], ["Al", 0.1102, 0.5788, 0.8264], ["Al", 0.5074, 0.1791, 0.9467], ["N", 0.3195, 0.373, 0.9093], ["Al", 0.4482, 0.6809, 0.8434], ["N", 0.1236, 0.5062, 0.901], ["Al", 0.1545, 0.3445, 0.8907], ["N", 0.3321, 0.8349, 0.9084], ["Si", 0.448, 0.4231, 0.6863], ["N", 0.6208, 0.2377, 0.8571], ["N", 0.8338, 0.6668, 0.6479], ["N", 0.6709, 0.179, 0.6983], ["Al", 0.9647, 0.9357, 0.8133], ["N", 0.5057, 0.9921, 0.9602], ["Si", 0.4776, 0.4989, 0.8903], ["Si", 0.3249, 0.3411, 0.9454], ["N", 0.3301, 0.997, 0.704], ["Si", 0.8398, 0.494, 0.6624], ["Si", 0.8381, 0.0223, 0.6578], ["Si", 0.1713, 0.1635, 0.8355], ["Al", 0.3262, 0.0126, 0.6624], ["Al", 0.1366, 0.4967, 0.9426], ["N", 0.3579, 0.2394, 0.8356], ["N", 0.9144, 0.5232, 0.7758], ["Si", 0.3339, 0.8345, 0.946], ["Al", 0.9593, 0.2797, 0.8335], ["N", 0.9134, 0.9985, 0.7505], ["N", 0.4214, 0.4817, 0.7925], ["Si", 0.9214, 0.3681, 0.7783], ["Si", 0.6694, 0.9984, 0.9451], ["Al", 0.4754, 0.8236, 0.6611], ["N", 0.19, 0.9933, 0.9049], ["N", 0.1508, 0.3206, 0.96], ["Al", 0.2422, 0.4528, 0.7809]]}, "structure_after_r2scan": {"lattice_angstrom": [[9.228, 5.328, 0.0], [-9.228, 5.328, 0.0], [0.0, 0.0, 45.093]], "sites_fractional": [["Si", 0.0025, 0.5034, 0.6085], ["Si", 0.1703, 0.8367, 0.6089], ["Si", 0.0049, 0.0061, 0.6066], ["Si", 0.1653, 0.3394, 0.6072], ["Si", 0.33, 0.6647, 0.6087], ["Si", 0.3318, 0.1681, 0.6077], ["Si", 0.5019, 0.5006, 0.6122], ["Si", 0.6711, 0.8361, 0.6068], ["Si", 0.5011, 0.0044, 0.6073], ["Si", 0.6715, 0.3355, 0.6079], ["Si", 0.8368, 0.6681, 0.6075], ["Si", 0.8311, 0.1681, 0.6058], ["C", 0.1674, 0.6686, 0.5938], ["C", 0.3352, 0.0026, 0.5935], ["C", 0.168, 0.1724, 0.5931], ["C", 0.3373, 0.5021, 0.5947], ["C", 0.5011, 0.8348, 0.5952], ["C", 0.5027, 0.3364, 0.5958], ["C", 0.667, 0.666, 0.5952], ["C", 0.8359, 0.0022, 0.5929], ["C", 0.6657, 0.1686, 0.5926], ["C", 0.8359, 0.5031, 0.594], ["C", 0.0016, 0.8359, 0.5942], ["C", 0.9984, 0.3361, 0.5934], ["Si", 0.1666, 0.6668, 0.5522], ["Si", 0.3338, 0.0003, 0.5519], ["Si", 0.1668, 0.1678, 0.5516], ["Si", 0.3347, 0.5002, 0.5525], ["Si", 0.4996, 0.8332, 0.5523], ["Si", 0.5004, 0.3343, 0.5528], ["Si", 0.666, 0.6656, 0.5524], ["Si", 0.834, 0.0002, 0.5513], ["Si", 0.6658, 0.167, 0.5513], ["Si", 0.8341, 0.5006, 0.5519], ["Si", 0.0002, 0.8335, 0.552], ["Si", 0.9998, 0.3341, 0.5517], ["C", 0.1667, 0.5, 0.538], ["C", 0.3333, 0.8333, 0.538], ["C", 0.1667, 1.0, 0.538], ["C", 0.3333, 0.3333, 0.538], ["C", 0.5, 0.6667, 0.538], ["C", 0.5, 0.1667, 0.538], ["C", 0.6667, 0.5, 0.538], ["C", 0.8333, 0.8333, 0.538], ["C", 0.6667, 1.0, 0.538], ["C", 0.8333, 0.3333, 0.538], ["C", 0.0, 0.6667, 0.538], ["C", 0.0, 0.1667, 0.538], ["Si", 0.1667, 0.5, 0.4961], ["Si", 0.3333, 0.8333, 0.4961], ["Si", 0.1667, 1.0, 0.4961], ["Si", 0.3333, 0.3333, 0.4961], ["Si", 0.5, 0.6667, 0.4961], ["Si", 0.5, 0.1667, 0.4961], ["Si", 0.6667, 0.5, 0.4961], ["Si", 0.8333, 0.8333, 0.4961], ["Si", 0.6667, 1.0, 0.4961], ["Si", 0.8333, 0.3333, 0.4961], ["Si", 0.0, 0.6667, 0.4961], ["Si", 0.0, 0.1667, 0.4961], ["C", 0.1667, 0.6667, 0.4821], ["C", 0.3333, 0.0, 0.4821], ["C", 0.1667, 0.1667, 0.4821], ["C", 0.3333, 0.5, 0.4821], ["C", 0.5, 0.8333, 0.4821], ["C", 0.5, 0.3333, 0.4821], ["C", 0.6667, 0.6667, 0.4821], ["C", 0.8333, 0.0, 0.4821], ["C", 0.6667, 0.1667, 0.4821], ["C", 0.8333, 0.5, 0.4821], ["C", 0.0, 0.8333, 0.4821], ["C", 0.0, 0.3333, 0.4821], ["Si", 0.1667, 0.6667, 0.4402], ["Si", 0.3333, 0.0, 0.4402], ["Si", 0.1667, 0.1667, 0.4402], ["Si", 0.3333, 0.5, 0.4402], ["Si", 0.5, 0.8333, 0.4402], ["Si", 0.5, 0.3333, 0.4402], ["Si", 0.6667, 0.6667, 0.4402], ["Si", 0.8333, 0.0, 0.4402], ["Si", 0.6667, 0.1667, 0.4402], ["Si", 0.8333, 0.5, 0.4402], ["Si", 0.0, 0.8333, 0.4402], ["Si", 0.0, 0.3333, 0.4402], ["C", 1.0, 0.5, 0.4264], ["C", 0.1667, 0.8333, 0.4264], ["C", 0.0, 0.0, 0.4264], ["C", 0.1667, 0.3333, 0.4264], ["C", 0.3333, 0.6667, 0.4264], ["C", 0.3333, 0.1667, 0.4264], ["C", 0.5, 0.5, 0.4264], ["C", 0.6667, 0.8333, 0.4264], ["C", 0.5, 1.0, 0.4264], ["C", 0.6667, 0.3333, 0.4264], ["C", 0.8333, 0.6667, 0.4264], ["C", 0.8333, 0.1667, 0.4264], ["Si", 1.0, 0.5, 0.3844], ["Si", 0.1667, 0.8333, 0.3844], ["Si", 0.0, 0.0, 0.3844], ["Si", 0.1667, 0.3333, 0.3844], ["Si", 0.3333, 0.6667, 0.3844], ["Si", 0.3333, 0.1667, 0.3844], ["Si", 0.5, 0.5, 0.3844], ["Si", 0.6667, 0.8333, 0.3844], ["Si", 0.5, 1.0, 0.3844], ["Si", 0.6667, 0.3333, 0.3844], ["Si", 0.8333, 0.6667, 0.3844], ["Si", 0.8333, 0.1667, 0.3844], ["C", 0.1667, 0.6667, 0.3704], ["C", 0.3333, 0.0, 0.3704], ["C", 0.1667, 0.1667, 0.3704], ["C", 0.3333, 0.5, 0.3704], ["C", 0.5, 0.8333, 0.3704], ["C", 0.5, 0.3333, 0.3704], ["C", 0.6667, 0.6667, 0.3704], ["C", 0.8333, 0.0, 0.3704], ["C", 0.6667, 0.1667, 0.3704], ["C", 0.8333, 0.5, 0.3704], ["C", 0.0, 0.8333, 0.3704], ["C", 0.0, 0.3333, 0.3704], ["H", 0.1667, 0.6667, 0.3467], ["H", 0.3333, 0.0, 0.3467], ["H", 0.1667, 0.1667, 0.3467], ["H", 0.3333, 0.5, 0.3467], ["H", 0.5, 0.8333, 0.3467], ["H", 0.5, 0.3333, 0.3467], ["H", 0.6667, 0.6667, 0.3467], ["H", 0.8333, 0.0, 0.3467], ["H", 0.6667, 0.1667, 0.3467], ["H", 0.8333, 0.5, 0.3467], ["H", 0.0, 0.8333, 0.3467], ["H", 0.0, 0.3333, 0.3467], ["Si", 0.9959, 0.4978, 0.9985], ["Si", 0.1714, 0.8325, 0.9995], ["Si", 0.998, 0.9936, 0.9999], ["Si", 0.1605, 0.3283, 0.0005], ["Si", 0.3305, 0.6622, 0.0003], ["Si", 0.3339, 0.1686, 0.0001], ["Si", 0.4956, 0.4956, 0.0005], ["Si", 0.6658, 0.8276, 0.0002], ["Si", 0.502, 0.9971, 0.0007], ["Si", 0.6671, 0.3328, 0.9998], ["Si", 0.8334, 0.6622, 0.9978], ["Si", 0.8314, 0.1608, 0.9997], ["C", 0.1662, 0.6642, 0.0136], ["C", 0.3364, 0.0019, 0.0139], ["C", 0.1641, 0.1629, 0.0135], ["C", 0.3283, 0.4958, 0.0143], ["C", 0.499, 0.8288, 0.0138], ["C", 0.4987, 0.332, 0.0144], ["C", 0.6657, 0.6625, 0.0132], ["C", 0.8323, 0.9944, 0.014], ["C", 0.6669, 0.1634, 0.0139], ["C", 0.8326, 0.4991, 0.0139], ["C", 0.0011, 0.8299, 0.0129], ["C", 0.9964, 0.3296, 0.0135], ["Si", 0.1664, 0.666, 0.0555], ["Si", 0.3344, 0.001, 0.0557], ["Si", 0.1661, 0.1658, 0.0557], ["Si", 0.3317, 0.4993, 0.056], ["Si", 0.4997, 0.8324, 0.0559], ["Si", 0.4998, 0.3331, 0.0558], ["Si", 0.6668, 0.6657, 0.0554], ["Si", 0.8331, 0.9986, 0.0558], ["Si", 0.6669, 0.1661, 0.0557], ["Si", 0.8333, 0.5003, 0.0554], ["Si", 0.0001, 0.8323, 0.0552], ["Si", 0.999, 0.3327, 0.0555], ["C", 0.1667, 0.5, 0.0697], ["C", 0.3333, 0.8333, 0.0697], ["C", 0.1667, 1.0, 0.0697], ["C", 0.3333, 0.3333, 0.0697], ["C", 0.5, 0.6667, 0.0697], ["C", 0.5, 0.1667, 0.0697], ["C", 0.6667, 0.5, 0.0697], ["C", 0.8333, 0.8333, 0.0697], ["C", 0.6667, 1.0, 0.0697], ["C", 0.8333, 0.3333, 0.0697], ["C", 0.0, 0.6667, 0.0697], ["C", 0.0, 0.1667, 0.0697], ["Si", 0.1667, 0.5, 0.1117], ["Si", 0.3333, 0.8333, 0.1117], ["Si", 0.1667, 1.0, 0.1117], ["Si", 0.3333, 0.3333, 0.1117], ["Si", 0.5, 0.6667, 0.1117], ["Si", 0.5, 0.1667, 0.1117], ["Si", 0.6667, 0.5, 0.1117], ["Si", 0.8333, 0.8333, 0.1117], ["Si", 0.6667, 1.0, 0.1117], ["Si", 0.8333, 0.3333, 0.1117], ["Si", 0.0, 0.6667, 0.1117], ["Si", 0.0, 0.1667, 0.1117], ["C", 0.1667, 0.6667, 0.1257], ["C", 0.3333, 0.0, 0.1257], ["C", 0.1667, 0.1667, 0.1257], ["C", 0.3333, 0.5, 0.1257], ["C", 0.5, 0.8333, 0.1257], ["C", 0.5, 0.3333, 0.1257], ["C", 0.6667, 0.6667, 0.1257], ["C", 0.8333, 0.0, 0.1257], ["C", 0.6667, 0.1667, 0.1257], ["C", 0.8333, 0.5, 0.1257], ["C", 0.0, 0.8333, 0.1257], ["C", 0.0, 0.3333, 0.1257], ["Si", 0.1667, 0.6667, 0.1675], ["Si", 0.3333, 0.0, 0.1675], ["Si", 0.1667, 0.1667, 0.1675], ["Si", 0.3333, 0.5, 0.1675], ["Si", 0.5, 0.8333, 0.1675], ["Si", 0.5, 0.3333, 0.1675], ["Si", 0.6667, 0.6667, 0.1675], ["Si", 0.8333, 0.0, 0.1675], ["Si", 0.6667, 0.1667, 0.1675], ["Si", 0.8333, 0.5, 0.1675], ["Si", 0.0, 0.8333, 0.1675], ["Si", 0.0, 0.3333, 0.1675], ["C", 1.0, 0.5, 0.1814], ["C", 0.1667, 0.8333, 0.1814], ["C", 0.0, 0.0, 0.1814], ["C", 0.1667, 0.3333, 0.1814], ["C", 0.3333, 0.6667, 0.1814], ["C", 0.3333, 0.1667, 0.1814], ["C", 0.5, 0.5, 0.1814], ["C", 0.6667, 0.8333, 0.1814], ["C", 0.5, 1.0, 0.1814], ["C", 0.6667, 0.3333, 0.1814], ["C", 0.8333, 0.6667, 0.1814], ["C", 0.8333, 0.1667, 0.1814], ["Si", 1.0, 0.5, 0.2233], ["Si", 0.1667, 0.8333, 0.2233], ["Si", 0.0, 0.0, 0.2233], ["Si", 0.1667, 0.3333, 0.2233], ["Si", 0.3333, 0.6667, 0.2233], ["Si", 0.3333, 0.1667, 0.2233], ["Si", 0.5, 0.5, 0.2233], ["Si", 0.6667, 0.8333, 0.2233], ["Si", 0.5, 1.0, 0.2233], ["Si", 0.6667, 0.3333, 0.2233], ["Si", 0.8333, 0.6667, 0.2233], ["Si", 0.8333, 0.1667, 0.2233], ["C", 0.1667, 0.6667, 0.2373], ["C", 0.3333, 0.0, 0.2373], ["C", 0.1667, 0.1667, 0.2373], ["C", 0.3333, 0.5, 0.2373], ["C", 0.5, 0.8333, 0.2373], ["C", 0.5, 0.3333, 0.2373], ["C", 0.6667, 0.6667, 0.2373], ["C", 0.8333, 0.0, 0.2373], ["C", 0.6667, 0.1667, 0.2373], ["C", 0.8333, 0.5, 0.2373], ["C", 0.0, 0.8333, 0.2373], ["C", 0.0, 0.3333, 0.2373], ["H", 0.1667, 0.6667, 0.2611], ["H", 0.3333, 0.0, 0.2611], ["H", 0.1667, 0.1667, 0.2611], ["H", 0.3333, 0.5, 0.2611], ["H", 0.5, 0.8333, 0.2611], ["H", 0.5, 0.3333, 0.2611], ["H", 0.6667, 0.6667, 0.2611], ["H", 0.8333, 0.0, 0.2611], ["H", 0.6667, 0.1667, 0.2611], ["H", 0.8333, 0.5, 0.2611], ["H", 0.0, 0.8333, 0.2611], ["H", 0.0, 0.3333, 0.2611], ["N", 0.3369, 0.6678, 0.9593], ["Si", 0.6924, 0.9213, 0.8296], ["Al", 0.8414, 0.6486, 0.7192], ["Al", 0.1999, 0.6339, 0.7333], ["N", 0.7248, 0.5978, 0.752], ["Al", 0.7335, 0.4658, 0.7768], ["Al", 0.2445, 0.4038, 0.7186], ["N", 0.1745, 0.7352, 0.8061], ["N", 0.5065, 0.8216, 0.8107], ["Si", 0.672, 0.1688, 0.6601], ["Si", 0.0474, 0.705, 0.781], ["Al", 0.759, 0.3585, 0.8306], ["N", 0.6522, 0.4323, 0.8142], ["Al", 0.0152, 0.8397, 0.6624], ["N", 0.1137, 0.1131, 0.8004], ["Si", 0.9883, 0.1526, 0.9445], ["Al", 0.3491, 0.8576, 0.8241], ["N", 0.2861, 0.6703, 0.8526], ["N", 0.8291, 0.1297, 0.9614], ["N", 0.8793, 0.0618, 0.6935], ["N", 0.3745, 0.9772, 0.8571], ["N", 0.31, 0.1607, 0.6452], ["N", 0.0521, 0.682, 0.8838], ["N", 0.1102, 0.2546, 0.8536], ["N", 0.4721, 0.071, 0.8044], ["N", 0.5232, 0.6525, 0.9096], ["Si", 0.8527, 0.8135, 0.9422], ["Si", 0.1653, 0.51, 0.6636], ["N", 0.0083, 0.8396, 0.703], ["N", 0.4652, 0.4937, 0.9628], ["Al", 0.8009, 0.7954, 0.7713], ["Si", 0.636, 0.3162, 0.8918], ["N", 0.1625, 0.5052, 0.7011], ["N", 0.726, 0.7368, 0.6986], ["N", 0.0047, 0.0199, 0.6466], ["N", 0.5111, 0.831, 0.7009], ["N", 0.6399, 0.8016, 0.8563], ["Al", 0.8215, 0.4745, 0.943], ["Al", 0.9021, 0.93, 0.7137], ["N", 0.6343, 0.2839, 0.7533], ["N", 0.8168, 0.4831, 0.6999], ["Si", 0.6061, 0.1465, 0.7797], ["N", 0.043, 0.9784, 0.8525], ["N", 0.9963, 0.9896, 0.9594], ["Si", 0.3532, 0.9926, 0.8938], ["N", 0.6092, 0.4496, 0.8989], ["Al", 0.0348, 0.8525, 0.8845], ["N", 0.6874, 0.8397, 0.6464], ["N", 0.008, 0.1748, 0.9088], ["N", 0.1984, 0.3034, 0.752], ["N", 0.6093, 0.7562, 0.7539], ["N", 0.5837, 0.992, 0.7578], ["Al", 0.8142, 0.0596, 0.7704], ["N", 0.7027, 0.334, 0.6458], ["N", 0.7795, 0.2382, 0.7997], ["N", 0.2042, 0.8544, 0.9621], ["N", 0.506, 0.0129, 0.6475], ["Al", 0.5321, 0.5505, 0.7587], ["Si", 0.1161, 0.1238, 0.763], ["N", 0.6642, 0.33, 0.9629], ["N", 0.8148, 0.3864, 0.9056], ["N", 0.6751, 0.98, 0.9087], ["N", 0.5317, 0.5228, 0.6527], ["Si", 0.4857, 0.4168, 0.8244], ["N", 0.4549, 0.5031, 0.8538], ["N", 0.3339, 0.1807, 0.9601], ["Si", 0.5672, 0.7218, 0.7166], ["Si", 0.4593, 0.1368, 0.8376], ["N", 0.1611, 0.3455, 0.6456], ["Si", 0.2193, 0.6843, 0.8862], ["N", 0.1735, 0.8527, 0.6461], ["Si", 0.9623, 0.4932, 0.8849], ["Si", 0.4891, 0.7969, 0.7726], ["Si", 0.1702, 0.9023, 0.7255], ["Si", 0.4981, 0.6534, 0.9455], ["N", 0.6583, 0.8203, 0.9599], ["N", 0.0055, 0.5055, 0.6477], ["Al", 0.6804, 0.8155, 0.8944], ["Si", 0.6677, 0.3244, 0.7165], ["Si", 0.1881, 0.208, 0.659], ["N", 0.2674, 0.2767, 0.6922], ["N", 0.4536, 0.5329, 0.7144], ["N", 0.7994, 0.93, 0.801], ["N", 0.328, 0.6382, 0.7601], ["Al", 0.6746, 0.0952, 0.8786], ["N", 0.8035, 0.1408, 0.6435], ["N", 0.0826, 0.4033, 0.8017], ["N", 0.9458, 0.433, 0.8484], ["N", 0.5132, 0.1418, 0.9076], ["N", 0.9483, 0.7831, 0.7896], ["N", 0.8638, 0.8378, 0.9055], ["N", 0.321, 0.6581, 0.6468], ["Al", 0.8508, 0.1873, 0.7145], ["N", 0.903, 0.2429, 0.7505], ["N", 0.9927, 0.4973, 0.9613], ["Al", 0.517, 0.9907, 0.7187], ["Si", 0.69, 0.6843, 0.6624], ["N", 0.1246, 0.7468, 0.7432], ["Al", 0.1774, 0.9978, 0.9436], ["N", 0.8067, 0.0888, 0.8507], ["Al", 0.9583, 0.0753, 0.8734], ["N", 0.5187, 0.3155, 0.7016], ["N", 0.8358, 0.665, 0.9593], ["Al", 0.3454, 0.1754, 0.7177], ["N", 0.2084, 0.0566, 0.7434], ["Al", 0.1207, 0.5697, 0.8269], ["Al", 0.5124, 0.178, 0.9464], ["N", 0.3216, 0.3691, 0.9099], ["Al", 0.4583, 0.6711, 0.8437], ["N", 0.1292, 0.5008, 0.9014], ["Al", 0.1586, 0.3388, 0.8907], ["N", 0.3367, 0.8274, 0.9091], ["Si", 0.4568, 0.4186, 0.687], ["N", 0.6308, 0.2306, 0.8578], ["N", 0.8391, 0.6635, 0.6481], ["N", 0.679, 0.1744, 0.6987], ["Al", 0.9758, 0.9292, 0.8136], ["N", 0.5078, 0.9879, 0.9606], ["Si", 0.4828, 0.4896, 0.891], ["Si", 0.3273, 0.3379, 0.9457], ["N", 0.3406, 0.9931, 0.7041], ["Si", 0.8461, 0.4896, 0.6629], ["Si", 0.8435, 0.0183, 0.6585], ["Si", 0.1816, 0.1581, 0.8358], ["Al", 0.3317, 0.0078, 0.6628], ["Al", 0.1382, 0.4919, 0.9428], ["N", 0.3681, 0.232, 0.8367], ["N", 0.928, 0.5174, 0.7753], ["Si", 0.3364, 0.8298, 0.9463], ["Al", 0.9635, 0.2707, 0.8335], ["N", 0.9266, 0.991, 0.7509], ["N", 0.4331, 0.4767, 0.7933], ["Si", 0.9331, 0.3616, 0.7787], ["Si", 0.6705, 0.9914, 0.9449], ["Al", 0.4814, 0.8197, 0.6619], ["N", 0.1994, 0.9889, 0.905], ["N", 0.152, 0.3161, 0.9604], ["Al", 0.2525, 0.4437, 0.7815]]}, "definitions": "The barrier for holes is the channel's valence edge less the insulator's, and that for electrons is the insulator's conduction edge less the channel's. By our own rule, the glass's valence edge passes over one filled level for every 20 anions, which in oxides usually puts it 0.2 to 0.7 eV under the highest, and with nitrogen can put it further. Its conduction edge passes over up to as many empty levels that are spread over fewer than ten atoms.", "run_times": ["r²SCAN and HSE06 on the channel's crystal (8 atoms): 8 s on 16 vCPUs (Intel Xeon).", "melt, quench and vibrations of the glass with PET-MAD, 6 runs (130 atoms): 1,259 to 3,785 s each on 4 vCPUs (AMD EPYC, Intel Xeon).", "r²SCAN relaxation of the glass in the DFT code, 5 runs (130 atoms): 117 to 394 s each on 16 vCPUs (AMD EPYC, Intel Xeon).", "levels of the glass in the DFT code, once with HSE06 and twice with dielectric-dependent PBE0, 5 runs (130 atoms): 137 to 277 s each on 16 vCPUs (AMD EPYC, Intel Xeon).", "r²SCAN relaxation of the glass in the DFT code, with no result: 255 s on 16 vCPUs (Intel Xeon).", "melt and quench of the insulator on the channel with PET-MAD, 10 runs (306 atoms): 851 to 1,942 s each on 16 vCPUs (AMD EPYC, Intel Xeon).", "r²SCAN relaxation of the stack in the DFT code, 10 runs (402 atoms): 151 to 547 s each on 16 vCPUs (AMD EPYC, Intel Xeon)."]}